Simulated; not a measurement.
{"formula": "LaCuMgS3", "space_group": "P2_1/m", "property": "band gap under pressure", "method": {"name": "r²SCAN, from cells of slightly less and more volume with the shape and atoms relaxed, at 0 K", "program": "dft", "known_error": "In our tests of r²SCAN on nine mostly stiff crystals without moments, the gap's dE/d ln V was on average 1.0 eV from the measured one and its dE/dP 7 meV per GPa, though a soft crystal's error per GPa can be many times that."}, "notes": ["The remaining notes are on the crystal's structure and ground state.", "r²SCAN puts Cu's and Ag's filled d levels too high, so such a compound's gap is typically 0.6 to 1.1 eV too narrow, and can close."], "caution": "Some of these results are doubtful; see the notes after them.", "structure": {"cell": {"a": 7.75, "b": 3.856, "c": 8.383, "beta": 103.92}, "sites": [["La", "2e", 0.1933, 0.25, 0.2411], ["Cu", "2e", 0.0847, 0.25, 0.585], ["Mg", "2e", 0.662, 0.25, 0.1538], ["S", "2e", 0.1021, 0.25, 0.8639], ["S", "2e", 0.5645, 0.25, 0.8417], ["S", "2e", 0.7679, 0.25, 0.4789]], "relaxed_in": "r²SCAN", "starting_structure": "a calculated one from the Alexandria database"}, "values": {"gap_slope_with_pressure_meV_per_GPa": -6.4, "gap_slope_with_log_volume_eV": 0.42, "least_direct_gap_slope_with_log_volume_eV": 0.13, "hydrostatic_bulk_modulus_GPa": 65.9}, "ground_state": {"method": "r²SCAN", "program": "dft", "energy_above_hull_meV_per_atom": 38, "band_gap_eV": 1.1, "magnetic_order": "none"}, "notes_on_the_results": {"notes": ["With 2% less and more volume (steps of 0.02 in ln V), and the shape and atoms relaxed, the pressure changes by +1.37 and −1.27 GPa, which is a bulk modulus of 65.9 GPa. Each 1% of volume changes a by 0.51%, b by 0.23% and c by 0.21%, and the angles too.", "The r²SCAN gap changes by −9 meV when squeezed and by +8 meV when stretched, so dE/d ln V is 0.42 eV and dE/dP is −6.4 meV per GPa.", "The least direct gap changes by −3 meV when squeezed and by +2 meV when stretched, so its dE/d ln V is 0.13 eV and its dE/dP is −2.0 meV per GPa.", "A slope of under 1 eV in the volume is within the method's error, so even its sign is unsure."]}, "run_times": {"this_property": ["r²SCAN relaxation in a fixed cell, 9 runs (12 atoms, 160 k-points): from 12 s (3 steps) to 21 s (5 steps) on 16 vCPUs (AMD EPYC), summing to 2.2 min.", "r²SCAN single point with band energies, 3 runs (12 atoms, 36 k-points): from 14 s (bands at 61 k-points) to 21 s (bands at 46 k-points) on 4 vCPUs (AMD EPYC), summing to 50 s.", "Together these used 39 vCPU-minutes."]}}